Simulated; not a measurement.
{"formula": "Na2PbCl6", "space_group": "R-3", "property": "effective masses", "method": {"name": "r²SCAN+rVV10 without spin–orbit coupling or phonons, as the bare bands' conductivity masses, averaged over each edge's carriers at 300 K", "program": "The DFT code and BoltzTraP2 26.3.1", "known_error": "In our tests against HSE06 with spin–orbit coupling, r²SCAN's mean masses were 8% off for the electrons of 12 semiconductors and 13% off for the holes of nine, which were mostly too light."}, "notes": ["A carrier's mass is the harmonic mean over directions.", "The distance to the next band is the least at one k-point, among the states within 0.1 eV of the edge.", "A density-of-states mass gives the effective density of states at 300 K, and can lie under the conductivity mass where a band isn't parabolic.", "Spin–orbit coupling on its heavy atoms can change the masses markedly.", "The remaining notes are on the crystal's structure and ground state.", "The gap of a halide in r²SCAN+rVV10 is typically 25 to 35% too narrow, by our tests."], "structure": {"cell": {"a": 6.847, "c": 17.263}, "sites": [["Na", "6c", 0, 0, 0.3221], ["Pb", "3a", 0, 0, 0], ["Cl", "18f", 0.0213, 0.317, 0.0838]], "relaxed_in": "r²SCAN+rVV10", "starting_structure": "a calculated one, made by putting other elements into a structure from the Materials Project or the Crystallography Open Database and relaxing it with the learned potential PET-OMat"}, "values": {"electron_mass_mₑ": 2.0, "electron_masses_by_direction_mₑ": {"in the ab plane": 2.4, "along c": 1.4}, "electron_density_of_states_mass_mₑ": 1.6, "effective_density_of_conduction_states_at_300_K_per_cm3": 5e+19, "conduction_bottom_at": "Γ", "distance_to_the_next_conduction_band_eV": 4.7, "hole_mass_mₑ": 2.8, "hole_masses_by_direction_mₑ": {"in the ab plane": 7.3, "along c": 1.2}, "hole_density_of_states_mass_mₑ": 5.8, "effective_density_of_valence_states_at_300_K_per_cm3": 3.5e+20, "valence_top_at": "Γ", "distance_to_the_next_valence_band_eV": 0.07}, "ground_state": {"method": "r²SCAN+rVV10", "program": "dft", "energy_above_hull_meV_per_atom": 21, "magnetic_order": "none"}, "run_times": {"this_property": ["r²SCAN+rVV10 single point with band energies, 2 runs (9 atoms, 50 k-points): 6 s (bands at 9 k-points) and 14 s (bands at 40 k-points) on 4 vCPUs (Intel Xeon).", "r²SCAN+rVV10 single point with band energies, 4 runs (9 atoms, 50 k-points): from 6 s (bands at 197 k-points) to 8 s (bands at 320 k-points) on 16 vCPUs (AMD EPYC), summing to 30 s.", "BoltzTraP2, band interpolation and Boltzmann transport (9 atoms, 8 bands, 470 irreducible k-points): 23 s on 4 vCPUs (Intel Xeon).", "Together these used 11 vCPU-minutes."]}}